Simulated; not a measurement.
{"formula": "Rh4InAs3", "space_group": "Imm2", "property": "optical response and colour of a metal", "method": {"name": "r²SCAN", "program": "dft", "known_error": "In our tests on 21 metals, its reflectance near 633 nm missed the measured one by 4 percentage points in the median, but by 19 to 28 in copper, TiN and AuAl₂, and in an earlier test by 38 in VN."}, "notes": ["The spectrum is that of independent particles, without local fields or spin–orbit coupling. The free electrons' damping isn't calculated, but taken as 0.1 eV. The transitions between bands are smeared by 0.1 eV, and their lifetimes, which would smooth peaks and dips, are left out.", "A reflectance is a flat surface's at normal incidence, and the colour is that of its mirror reflection in daylight. They and ε are means over polarisations. The film is free-standing and has that mean ε, and the sunlight is AM1.5G. The sphere is far smaller than the wavelength, and a value for a range is a mean over photon energy.", "The lowest plasmon is taken as the first energy at which ε₁ rises through zero with an ε₂ under 2, or under 5 if that zero is sharp. The strongest peak of energy loss can lie far higher. Over 8 eV ε₁ often grazes zero, so the plasmon can be many eV wide, and another zero could have counted. Its energy hasn't been tested against measurement."], "values": {"unscreened_plasma_energy_of_free_electrons_eV": 3.08, "least_unscreened_plasma_energy_over_polarisations_eV": 2.54, "polarisation_of_plasmon_and_onset": "along a", "lowest_plasmon_eV": 18.95, "interband_onset_eV": null, "reflectance_percent": {"450 nm": 45, "550 nm": 53, "633 nm": 54, "650 nm": 54}, "permittivity_at_633_nm": {"ε1": 4.5, "ε2": 22}, "interband_ε2": {"0.5 eV": 16, "0.75 eV": 33, "1 eV": 44, "1.25 eV": 29, "1.5 eV": 22, "2 eV": 21, "3 eV": 14, "5 eV": 13}, "colour_CIELAB": {"L*": 77, "a*": 0, "b*": 7, "C*": 7}, "sunlight_absorbed_by_an_opaque_piece_percent": 47, "daylight_through_a_10_nm_film_percent": 24, "width_of_hyperbolic_range_eV": 0.0, "absorption_of_a_small_sphere_in_water_um2_per_um3": {"400 to 700 nm": 14, "700 to 1350 nm": 4.4}, "mean_interband_ε2_from_800_to_2500_nm": 31}, "structure": {"cell": {"a": 3.626, "b": 11.418, "c": 6.341}, "sites": [["Rh", "4d", 0, 0.1287, 0], ["Rh", "4d", 0, 0.3621, 0.0969], ["In", "2a", 0, 0, 0.381], ["As", "2b", 0, 0.5, 0.3767], ["As", "4d", 0, 0.2846, 0.7255]], "relaxed_in": "r²SCAN", "starting_structure": "a calculated one, made by putting other elements into a structure from the Materials Project or the Crystallography Open Database and relaxing it with the learned potential PET-OMat"}, "ground_state": {"method": "r²SCAN", "program": "dft", "energy_above_hull_meV_per_atom": 0, "magnetic_order": "none"}, "notes_on_the_results": {"notes": ["The free electrons' plasma energy is 3.08 eV (3.8 along a, 2.5 along b and 2.7 along c). The plasmon is given for light polarised along a, where the crystal conducts best. That polarisation's ε₁ first rises through zero at 0.50 eV, but with an ε₂ of 32 that is too damped to count as a plasmon. The lowest zero that is sharp, or has little loss, is the plasmon at 18.95 eV.", "Up to 8 eV, the mean ε₂ of the transitions between bands has a local peak of 46 at 1.0 eV. For light polarised along a, the ε₂ of the transitions between bands is already over 1 at 0.3 eV, the lowest energy that is looked at, so no onset is given. A clear window, in which it stays under 1 just above the plasmon, is looked for only where the plasmon lies under 5 eV.", "At 633 nm, by axis, ε is −5.5 + 21i along a, 14 + 18i along b and 5.2 + 28i along c. Depending on the polarisation, it reflects 60% along a, 47% along b and 56% along c, a contrast of 13 points.", "The absorption of a small sphere of it in water has no strong, clear peak between 0.5 and 5 eV, but rises to 39 μm² per μm³ by 5 eV. The sphere's plasmon needs ε₁ near −3.5 and a small ε₂.", "From 1.05 eV to 2.72 eV, ε₁ is negative for one polarisation and positive for another, and that is the widest of several such stretches. But to count as hyperbolic it has to be larger in size than ε₂ in both, and no such range is 0.05 eV wide. Within that stretch it comes nearest at 2.08 eV, where ε is −5.5 + 18i along a, 12 + 17i along b and 3.4 + 26i along c."]}, "run_times": {"this_property": ["r²SCAN single point with independent-particle optics (8 atoms, 480 k-points, 240-point k-mesh for the optics, 124 bands, k·p interpolation between the k-points): 1.9 min on 4 vCPUs (AMD EPYC)."]}}